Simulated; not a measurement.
{"formula": "Mg5AgIn4", "space_group": "P4/mmm", "property": "relaxed structure and formation energy", "method": {"name": "r²SCAN", "program": "dft", "known_error": "On alloys and other crystals with few anions or none in our tests, it missed measured formation enthalpies by 0.05 eV per atom and volumes by 1.5% on average. Its competing phases and elements may have used any of our builds. Put on one zero, their energies agreed within 0.13 meV per atom in nine of ten, but about one magnetic run in fifty ended in another state."}, "notes": ["The hull is built from a list of measured and predicted phases of these elements, in the same method. Most of those were relaxed by a learned potential and then loosely by DFT, which in a few left the potential's cell as it was.", "In our tests the cohesive energies of 22 transition metals missed by 0.4 eV per atom on average, and a compound carries its elements' errors in proportion.", "The states at the Fermi level are averaged over about 0.1 eV.", "A label such as Mg1 counts that element's sites, in the structure's order.", "The formation energy is relative to hcp Mg, fcc Ag and tetragonal In."], "caution": "Some of these results are doubtful; see the notes after them.", "structure": {"cell": {"a": 3.231, "c": 20.894}, "sites": [["Mg", "1a", 0, 0, 0], ["Mg", "2g", 0, 0, 0.2094], ["Mg", "2g", 0, 0, 0.4173], ["Ag", "1d", 0.5, 0.5, 0.5], ["In", "2h", 0.5, 0.5, 0.1045], ["In", "2h", 0.5, 0.5, 0.3129]], "relaxed_in": "r²SCAN", "before_relaxation": {"source": "a calculated one from the Alexandria database", "space_group": "P4/mmm", "cell": {"a": 3.623, "c": 17.173}, "sites": [["Mg", "1a", 0, 0, 0], ["Mg", "2g", 0, 0, 0.2089], ["Mg", "2g", 0, 0, 0.4137], ["Ag", "1d", 0.5, 0.5, 0.5], ["In", "2h", 0.5, 0.5, 0.1028], ["In", "2h", 0.5, 0.5, 0.3117]]}}, "values": {"formation_energy_eV_per_atom": -0.141, "energy_above_hull_meV_per_atom": 10, "cohesive_energy_eV_per_atom": 2.24, "band_gap_eV": 0.0, "states_at_fermi_level_per_eV_per_atom": 0.38, "unenhanced_sommerfeld_coefficient_mJ_per_K2_per_mol_of_atoms": 0.89, "density_g_per_cm3": 5.24, "volume_Å3_per_atom": 21.81, "magnetic_order": "none", "dimensions_of_bonding": 3, "is_polar": false, "nearest_neighbours_Å": {"Mg–Ag": 2.86, "Mg–In": 3.15}, "neighbours": {"Mg1": "8 In at 3.16 Å and 4 Mg at 3.23 Å [cuboctahedron]", "Mg2": "8 In (4 at 3.15 and 4 at 3.17 Å) and 4 Mg at 3.23 Å [cuboctahedron]", "Mg3": "4 Ag at 2.86 Å, 4 In at 3.16 Å and 4 Mg at 3.23 Å", "Ag": "8 Mg at 2.86 Å and 4 Ag at 3.23 Å [distorted cuboctahedron]", "In1": "8 Mg (4 at 3.16 and 4 at 3.17 Å) and 4 In at 3.23 Å [cuboctahedron]", "In2": "8 Mg (4 at 3.15 and 4 at 3.16 Å) and 4 In at 3.23 Å [cuboctahedron]"}, "shortest_distances_of_other_pairs_Å": {"Ag–In": 3.91}, "lowest_mixture_of_other_formulas": [{"formula": "MgIn", "space_group": "P4/mmm", "share_of_atoms": 0.8, "formation_energy_eV_per_atom": -0.136, "structure_is_from": "the Materials Project"}, {"formula": "MgAg", "space_group": "Pm-3m", "share_of_atoms": 0.2, "formation_energy_eV_per_atom": -0.212, "structure_is_by_analogy": true}], "energy_above_that_mixture_meV_per_atom": 10}, "notes_on_the_results": {"notes": ["DFT reaches this structure both by itself and after a learned potential has taken the relaxation's first steps. No distortion of lower symmetry was looked for, except any that an order of spins or orbitals brings, so the crystal may be unstable against one.", "The crystal's relaxation moved far from the starting structure.", "Learned potentials relaxed some other structures of this formula and put them higher, and DFT didn't calculate them, so one may still be lower.", "The relaxed crystal is itself among the listed phases, one built by analogy with a form of Mg₅AgTl₄.", "No lower state came from starting with parallel or opposed spins."]}, "run_times": {"relaxation_and_ground_state": ["The learned potential PET-MAD, first guess at the structure, which DFT may not use (10 atoms): 14 s on 4 vCPUs (AMD EPYC).", "r²SCAN single point, 11 runs: from 10 s (10 atoms, 144 k-points, light settings) to 34 s (20 atoms, 72 k-points, spin-polarised, light settings) on 4 vCPUs (Intel Xeon), summing to 4.1 min.", "r²SCAN single point (20 atoms, 81 k-points, spin-polarised, light settings): 11 s on 16 vCPUs (Intel Xeon).", "r²SCAN relaxation, 3 runs (10 atoms): from 14 s (196 k-points, 4 steps) to 18 s (196 k-points, 7 steps) on 16 vCPUs (Intel Xeon), summing to 48 s.", "r²SCAN relaxation (10 atoms, 64 k-points, 4 steps): 16 s on 4 vCPUs (Intel Xeon).", "r²SCAN single point with band energies (10 atoms, 196 k-points, bands at 126 k-points): 10 s on 16 vCPUs (Intel Xeon).", "Together these used 37 vCPU-minutes."]}}